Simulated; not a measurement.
{"formula": "Eu2SI", "space_group": "R-3m", "property": "magnetic ground state among collinear orders", "method": {"name": "r²SCAN+rVV10", "program": "dft", "known_error": "On compounds whose moments are Eu's in our tests, it told rightly whether a magnet has a net moment or is an antiferromagnet in 40 of 65, gave a net moment to 25 of the 51 antiferromagnets, and gave moments to all 6 that have no magnetic order. Its competing phases and elements may have used any of our builds. Put on one zero, their energies agreed within 0.13 meV per atom in nine of ten, but about one magnetic run in fifty ended in another state."}, "notes": ["The moments are spins alone, and a site's is that within a sphere whose radius is about 0.4 of its atom's shortest bond.", "The values with spin–orbit coupling rest on a further run, with no atom moved and the spins started along c. All the others leave it out.", "r²SCAN puts Eu's filled 4f levels too high, which narrows the gap of a compound of divalent Eu or closes it, and its volume can be 5% too small."], "caution": "Some of these results are doubtful; see the notes after them.", "values": {"magnetic_order": "antiferromagnetic", "kind_of_order_is_decided_in_this_method": false, "net_moment_μB_per_formula_unit": 0.0, "site_moments_μB": {"Eu": [6.87, -6.87], "S": [0.07, -0.07]}, "with_spin_orbit": {"sizes_of_spin_moments_μB": {"Eu": 6.84}}, "without_it_on_the_same_k_points": {"sizes_of_spin_moments_μB": {"Eu": 6.88}}, "list_of_orders": [{"order": "the ground state's order (spins opposed in none of the Eu–Eu pairs at 3.86 Å, all at 5.13 Å, none at 5.74 Å and all at 6.65 Å)", "energy_meV_per_magnetic_atom": -1.1}, {"order": "parallel spins", "energy_meV_per_magnetic_atom": 0}, {"order": "spins opposed in 1/6 of the Eu–Eu pairs at 3.86 Å, 1/6 at 5.13 Å, half at 5.74 Å and half at 6.65 Å", "energy_meV_per_magnetic_atom": 3.9}, {"order": "spins opposed in 2/3 of the Eu–Eu pairs at 3.86 Å, 1/3 at 5.13 Å, none at 5.74 Å and all at 6.65 Å", "energy_meV_per_magnetic_atom": 30}, {"order": "spins opposed in 1/3 of the Eu–Eu pairs at 3.86 Å, 1/3 at 5.13 Å, all at 5.74 Å and all at 6.65 Å", "energy_meV_per_magnetic_atom": 32}]}, "structure": {"cell": {"a": 4.25, "c": 22.321}, "sites": [["Eu", "6c", 0, 0, 0.2667], ["S", "3a", 0, 0, 0], ["I", "3b", 0, 0, 0.5]], "relaxed_in": "r²SCAN+rVV10", "starting_structure": "a calculated one from the Alexandria database"}, "ground_state": {"method": "r²SCAN+rVV10", "program": "dft", "energy_above_hull_meV_per_atom": 16}, "notes_on_the_results": {"notes": ["By their coarse meshes of k-points, the list's energies can be several meV off.", "The magnetic order is undecided, since the lowest states are too close to rank with confidence. One of them has a net moment of 14.6 μB per formula unit, and the values are for another. Spins are parallel out to 4.25 Å, and opposed in all of the Eu–Eu pairs at 5.09 Å and in none at 5.74 Å. The spins form (001) layers 3.0 to 4.5 Å apart, two up and two down. The pairs that S or I bridges at over 140° are Eu–S–Eu at 5.74 Å (180°), all parallel; and Eu–I–Eu at 6.63 Å (180°), all opposed.", "This is the lowest state found from nine collinear starts. The list's distances and energies, per Eu, are from rougher runs with fewer k-points, on the structure relaxed from parallel spins. With the two compared states relaxed and with the full k-points, this state lies 1.5 meV per Eu below parallel spins. The list leaves out further states, from +33 up.", "r²SCAN+rVV10 can choose the wrong magnetic order in a metal."]}}